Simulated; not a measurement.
{"formula": "Mg2Pt5B", "space_group": "I4mm", "property": "electron–phonon coupling and superconductivity", "method": {"name": "Harmonic phonons and their coupling to the electrons by linear response in r²SCAN, without spin–orbit coupling, and then the isotropic Eliashberg equations, with an assumed μ* of 0.13, the conventional value (arXiv:cond-mat/9604124), which we take at the phonons' root mean square energy", "program": "dft", "known_error": "In our tests on 39 superconductors it gave 0.3 to 5.5 times the measured transition temperature, and typically 1.3 times, on 20 its λ was typically 1.5 times the value inferred from experiment, and a few metals that hardly superconduct, or don't, got transitions of up to 12 K."}, "notes": ["The mesh of phonons stands for a supercell 11 Å wide. The electrons' smearing of 0.4 eV, with which the phonons were calculated, can hide a weak charge-density wave. For the sums over the Fermi surface, the phonons and their coupling were interpolated onto a much denser mesh.", "Spin–orbit coupling is left out, which may matter with Pt.", "A transition temperature of zero means that none was found down to 0.1 K."], "caution": "Some of these results are doubtful; see the notes after them.", "values": {"electron_phonon_coupling_lambda": 0.21, "lambda_by_the_element_that_moves": {"Mg": 0.02, "Pt": 0.18, "B": 0.01}, "three_lowest_branches_share_of_lambda_percent": 34, "most_strongly_coupled_share_of_the_zone_that_gives_half_of_lambda_percent": 43, "superconducting_temperature_K": 0.0, "superconducting_temperature_at_other_mu_star_K": {"0.10": 0, "0.16": 0}, "superconducting_temperature_anisotropic_K": 0.0, "sommerfeld_coefficient_with_phonon_enhancement_mJ_per_K2_per_mol_of_formula_units": 8.3, "states_of_both_spins_at_fermi_level_per_eV_per_atom": 0.36, "plasma_energy_eV": 4.3, "root_mean_square_fermi_speed_1e6_m_per_s": 0.55, "coupling_weighted_logarithmic_mean_phonon_energy_meV": 12, "coupling_weighted_root_mean_square_phonon_energy_meV": 22, "lambda_times_mean_square_phonon_energy_meV2": 100, "phonon_energy_below_which_half_of_lambda_lies_meV": 10, "highest_phonon_energy_meV": 86}, "structure": {"cell": {"a": 5.604, "c": 8.042}, "sites": [["Mg", "4b", 0, 0.5, 0], ["Pt", "2a", 0, 0, 0.0081], ["Pt", "8c", 0.242, 0.242, 0.2506], ["B", "2a", 0, 0, 0.7439]], "relaxed_in": "r²SCAN", "starting_structure": "a calculated one from the Alexandria database"}, "ground_state": {"method": "r²SCAN", "program": "dft", "energy_above_hull_meV_per_atom": 34, "magnetic_order": "none"}, "notes_on_the_results": {"notes": ["With an eighth of the points on the mesh for the Fermi surface, λ comes out 1% lower. The full mesh's density of states is within 3% of the converged one. The phonons' own mesh wasn't refined."]}, "run_times": {"this_property": ["r²SCAN single point, 2 runs (8 atoms): 7 s (75 k-points) and 24 s (9×9×9 k-mesh) on 4 vCPUs (Intel Xeon).", "r²SCAN relaxation (8 atoms, 7×7×7 k-mesh, 7 steps): 29 s on 4 vCPUs (Intel Xeon).", "r²SCAN DFPT electron–phonon coupling with its ground state, Boltzmann resistivity and Eliashberg equations (8 atoms, 6×6×6 k-mesh, 2×2×2 q-mesh, 16×16×16 fine k- and q-mesh): 8.1 min on 60 vCPUs (Intel Xeon).", "Together these used 8.2 vCPU-hours."]}}